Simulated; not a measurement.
{"formula": "Hf4Ti2C3Sb3", "space_group": "C2/c", "property": "electric field gradients and quadrupole couplings", "method": {"name": "r²SCAN", "program": "dft", "known_error": "In our tests on 74 crystals, 83 quadrupole couplings of various elements lay typically 10% from the measured ones, and within 25% four times in five, though small ones can be far off."}, "notes": ["The gradients are for atoms at rest. Vzz is the tensor's principal value of largest size. A coupling is the size of eQVzz/h, for the isotope's tabulated quadrupole moment Q (Stone, IAEA, INDC(NDS)-0833, 2021). A site's number counts its element's sites in the structure's order.", "Spin–orbit coupling is left out, which can move the gradients at and beside Hf and Sb. In our tests it moved some heavy elements' by next to nothing, and Bi's in Bi₂Se₃ by over half."], "values": {"sites": {"Hf1": {"Vzz_1e21_V_per_m2": 6.44, "asymmetry": 0.2, "isotope": "177Hf", "quadrupole_coupling_size_MHz": 525, "highest_NQR_line_MHz": 112}, "Hf2": {"Vzz_1e21_V_per_m2": 6.42, "asymmetry": 0.21, "isotope": "177Hf", "quadrupole_coupling_size_MHz": 523, "highest_NQR_line_MHz": 112}, "Ti": {"Vzz_1e21_V_per_m2": 1.96, "asymmetry": 0.22, "isotope": "49Ti", "quadrupole_coupling_size_MHz": 11.7, "highest_NQR_line_MHz": 2.5}, "C1": {"Vzz_1e21_V_per_m2": 0.44, "asymmetry": 0.04}, "C2": {"Vzz_1e21_V_per_m2": -0.19, "asymmetry": 0.5}, "Sb1": {"Vzz_1e21_V_per_m2": -19.6, "asymmetry": 0.51, "Vzz_axis": "at 39° to its shortest bond (to Ti)", "isotope": "121Sb", "quadrupole_coupling_size_MHz": 258, "highest_NQR_line_MHz": 74.0}, "Sb2": {"Vzz_1e21_V_per_m2": -19.4, "asymmetry": 0.48, "Vzz_axis": "at 39° to its shortest bond (to Ti)", "isotope": "121Sb", "quadrupole_coupling_size_MHz": 255, "highest_NQR_line_MHz": 73.3}}}, "structure": {"cell": {"a": 10.098, "b": 5.822, "c": 13.944, "beta": 103.96}, "sites": [["Hf", "8f", 0.1126, 0.0842, 0.0878], ["Hf", "8f", 0.2212, 0.0829, 0.4122], ["Ti", "8f", 0.0557, 0.4175, 0.9191], ["C", "4c", 0.25, 0.25, 0], ["C", "8f", 0.0821, 0.2537, 0.5], ["Sb", "4e", 0, 0.9013, 0.25], ["Sb", "8f", 0.159, 0.4246, 0.2499]], "relaxed_in": "r²SCAN", "starting_structure": "a calculated one from the Open Quantum Materials Database"}, "ground_state": {"method": "r²SCAN", "program": "dft", "energy_above_hull_meV_per_atom": 40, "magnetic_order": "none"}, "notes_on_the_results": {"notes": ["By Löwdin's projections, Sb1's p orbital along the axis of Vzz holds 1.34 electrons, and the two across it 1.12 each on average; Sb2's p orbital along the axis of Vzz holds 1.34 electrons, and the two across it 1.12 each on average. These counts move charge from anions to cations, so they compare only between sites with like neighbours, and to about 0.03 electron. In our tests such counts followed large changes of a gradient, but not always those of about 10%.", "At Hf1, Hf2, Ti, C1 and C2, a coarser mesh of k-points may change the gradient by up to a quarter, or by 0.04 × 10²¹ V/m² where it is small."]}, "run_times": {"this_property": ["r²SCAN single point with electric field gradients, 2 runs (24 atoms): 69 s (243 k-points) and 1.9 min (484 k-points) on 16 vCPUs (Intel Xeon).", "r²SCAN single point (24 atoms, 243 k-points): 96 s on 16 vCPUs (Intel Xeon).", "Together these used 74 vCPU-minutes."]}}